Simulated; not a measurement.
{"formula": "Bi6ZnO7(PO4)2", "space_group": "C2", "property": "point defect", "of": {"defect": "interstitial Bi"}, "method": {"name": "r²SCAN supercell at one k-point, searched from several starting structures in PBEsol, relaxed in VASP, given its energies by single points in our DFT code, corrected for its size, and set against HSE06's band edges", "program": "VASP 6.6.1 for the supercells' structures, with our DFT code for their energies, our DFT code for the band edges and the permittivity, and pydefect 0.10.1 for the correction", "known_error": "This sort of defect wasn't checked systematically, but donors' levels deeper than 0.1 eV were 0.4 eV from measured ones on average, and anion vacancies' 0.6 eV; formation energies were 0.5 eV off for Schottky and Frenkel pairs, nearly all in halides, and a like calculation of neutral oxygen vacancies was 0.8 eV off. All those tests but the oxygen vacancies' had VASP's energies for the supercells, and not our DFT code's. The cells weren't relaxed again in our DFT code, which would usually change the energies only slightly. A capture's relaxation and emission peak are more sensitive to that."}, "notes": ["Charges from +3 to +1 were calculated, in a supercell of 144 atoms whose images lie 11.2 Å apart. There, at one mean-value k-point, away from Γ, VASP relaxed twelve defect structures with PBEsol, and then, with r²SCAN, the best at each charge that the defect held. A relaxation stops, often at its first step in the second functional, once it is predicted to gain under 4 meV more in the first or 8 meV in the second, and that gain is counted. One that runs out of steps may have up to 50 meV left. The size correction (after Kumagai and Oba) uses a static permittivity of 20 to 38 by axis.", "Each charge's spin was chosen at a k-point that splits degenerate levels, and in PBEsol unless another came close there, so a higher one may be the true one. Only its likeliest places were calculated, so a lower one may have been missed. Only the nearest neighbours are listed, so longer bonds may be left out. In such a compound of Bi, HSE06's gap may be too wide as well as too narrow, and the levels' depths err with it. The edges' error also passes into the formation energies of charged states, and of those with a shallow or localised carrier.", "The remaining notes are on the crystal's structure and ground state.", "With spin–orbit coupling a gap in r²SCAN is usually too narrow, so it needn't be nearer the real one than the gap without."], "caution": "Some of these results are doubtful; see the notes after them.", "structure": {"cell": {"a": 15.232, "b": 5.456, "c": 17.123, "beta": 104.6}, "sites": [["Bi", "4c", 0.0219, 0, 0.4039], ["Bi", "4c", 0.0278, 0.543, 0.7444], ["Bi", "4c", 0.0709, 1.0072, 0.924], ["Bi", "4c", 0.0958, 0.5032, 0.0881], ["Bi", "4c", 0.1429, 0.0201, 0.244], ["Bi", "4c", 0.2083, 0.4855, 0.3904], ["Zn", "4c", 0.1893, 0.9761, 0.77], ["P", "4c", 0.1389, 0.4371, 0.5754], ["P", "4c", 0.2163, 0.4667, 0.8979], ["O", "2a", 0, 0.26, 0], ["O", "2a", 0, 0.7502, 0], ["O", "4c", 0.0229, 0.7373, 0.1612], ["O", "4c", 0.0327, 0.2333, 0.1595], ["O", "4c", 0.0516, 0.3837, 0.6044], ["O", "4c", 0.0688, 0.911, 0.7099], ["O", "4c", 0.0924, 0.7201, 0.3375], ["O", "4c", 0.0944, 0.2102, 0.3365], ["O", "4c", 0.1409, 0.2719, 0.5026], ["O", "4c", 0.1438, 0.7087, 0.5553], ["O", "4c", 0.1754, 0.6945, 0.8462], ["O", "4c", 0.176, 0.4502, 0.9706], ["O", "4c", 0.1808, 0.2386, 0.8438], ["O", "4c", 0.1795, -0.0239, 0.0835], ["O", "4c", 0.2063, 0.4034, 0.2646], ["O", "4c", 0.2222, 0.3598, 0.6449]], "relaxed_in": "r²SCAN", "starting_structure": "a calculated one from the Materials Project"}, "values": {"host_band_gap_eV": 4.06, "stable_charges": [3, 2, 1, 0], "further_charges_may_be_stable": true, "transition_levels": [{"charges": "+3/+2", "above_valence_band_eV": 2.38, "below_conduction_band_eV": 1.68}, {"charges": "+2/+1", "above_valence_band_eV": 3.12, "below_conduction_band_eV": 0.93}, {"charges": "+1/0", "above_valence_band_eV": null, "below_conduction_band_eV": null}], "formation_energy_with_fermi_level_at_valence_band_top_eV": {"+3": -4.39, "+2": -2.02, "+1": 1.11, "0": null}, "formation_energy_with_fermi_level_in_mid_gap_eV": 1.7, "growth_for_these_energies": {"favours_the_defect": "most", "chemical_potentials_from_elements_at_0_K_eV": {"Bi": 0.0}, "in_equilibrium_with": ["elemental Bi"]}, "opposite_growth": {"chemical_potentials_from_elements_at_0_K_eV": {"Bi": -1.73}, "in_equilibrium_with": ["O₂ gas at 1000 K and 1 bar", "solid ZnO from the Materials Project", "solid BiPO₄ from the Materials Project"], "adds_to_formation_energy_eV": 1.73}, "unpaired_electrons": {"+3": 0, "+2": 1, "+1": 0}, "capture_of_a_carrier": {"charge_before": 2, "captures": "hole", "zero_phonon_line_eV": 2.37, "relaxation_energy_eV": 1.43, "mean_phonon_energy_meV": 34, "huang_rhys_factor": null, "classical_barrier_to_nonradiative_capture_eV": 0.16, "emission_peak_if_radiative_eV": 0.95, "emission_width_at_300_K_eV": 0.68}}, "ground_state": {"method": "r²SCAN", "program": "our DFT code", "energy_above_hull_meV_per_atom": 0, "magnetic_order": "none"}, "notes_on_the_results": {"notes": ["Aligned by the mean electrostatic potential, HSE06's valence-band top lies 0.60 eV below r²SCAN's, and its conduction-band bottom 0.22 eV above r²SCAN's, whose gap is 3.24 eV with the supercell's settings. These values leave out spin–orbit coupling, which narrows the ground state's gap by 0.39 eV. Unless it is said below, a deep level stays put while those edges move, so its depth changes by that edge's shift.", "The formation energies and levels are from single points in our DFT code with r²SCAN, at the same k-point, on the structures that VASP relaxed: the perfect cell's and the defect's at charges of +3, +2 and +1. The elements' energies are our DFT code's too, as the chemical potentials are. The structures, the spins, the orbitals that decide which states count, the band masses and the relaxation that follows a capture are VASP's. So are r²SCAN's own gap and band edges above, and the energy by which the perfect crystal traps a carrier, which therefore compares only roughly with the energies here.", "The level (+1/0) isn't settled: at a charge of 0, its electron might trap itself in so polar a crystal, and no distortion that would trap it was calculated. It isn't known whether the defect can turn negative.", "At a charge of +3, it has 6 O at 2.23 to 2.70 Å, and 4 O atoms have moved 0.8 to 1.0 Å off their sites. At a charge of +2, with one unpaired electron and 59% of the atoms' spin on two Bi, it has 5 O at 2.19 to 2.60 Å, and one Bi atom has moved 1.4 Å away from it. At a charge of +1, it has 4 O at 2.30 to 2.45 Å, and one Bi atom has moved 0.8 Å away from it.", "At a charge of +2 the defect can capture a hole from the valence-band top, which frees 2.37 eV. The atoms then move, by 14.8 amu^½ Å in mass-weighted distance, and give 1.43 eV to phonons, so the emission peaks at 0.95 eV. Of that relaxation, 0.25 eV is the correction for the cell's size, mostly for the ions' polarisation beyond it. The motion and its forces are only those within the cell. By the forces that set off that motion, the phonons' mean energy is 34 meV, and so the Huang–Rhys factor is 43. That makes the band 0.51 eV wide at half its height in the cold, and 0.68 eV at 300 K. The two states' parabolas cross 0.16 eV up, which is the classical barrier to capture without light. Any error in HSE06's gap passes into these energies. Stiff modes rule the phonons' mean energy, and far softer ones the atoms' motion, so that Huang–Rhys factor can't be trusted. The hole is taken from its band's edge, though by this method it first traps itself in this crystal, by 0.52 eV, which would lower the zero-phonon line by as much. In our tests in GaN, this method's emission peaks were 0.15 to 0.9 eV too low.", "The search stops at a charge of +3, though the defect has more electrons to lose. So a level may be missing, and the formation energy too high where the Fermi level is low.", "These further numbers aren't settled. With a calculated band mass of 0.71 free-electron masses, a hydrogen-like model would bind the electron at a charge of 0 by roughly 0.012 eV.", "These numbers aren't settled, and are only for information. With the Fermi level at the valence-band top, the formation energy came out at 5.16 eV or less at a charge of 0. A bound isn't a run's energy, but that of the next charge with a weakly bound carrier added.", "O₂ is taken as no richer than at 1000 K and 1 bar, and all else is at 0 K. With the Fermi level less than 1.46 eV above the valence-band top its energy is below zero, so it would form until it had pushed the Fermi level back.", "The remaining notes are on the crystal's structure and ground state.", "The ground state's band edges weren't searched for again with spin–orbit coupling, so its gap with that may be too wide.", "Without spin–orbit coupling, a wide gap in r²SCAN of an oxide of Bi is typically within about 10% of the measured edge of absorption."]}, "run_times": {"this_property": ["Our DFT code, r²SCAN single point, 2 runs (48 atoms): 20 s (25 k-points) and 49 s (80 k-points) on 16 vCPUs (AMD EPYC).", "Our DFT code, r²SCAN single point, 4 runs (1 k-point): from 1.8 min (144 atoms) to 8.9 min (145 atoms, spin-polarised, charged cell) on 4 vCPUs (Intel Xeon), summing to 24 min.", "Our DFT code, HSE06 single point with band energies (48 atoms, 12 k-points, bands at 5 k-points): 7.1 min on 32 vCPUs (AMD EPYC).", "Our DFT code, r²SCAN single point with band energies (48 atoms, 36 k-points, bands at 4 k-points): 28 s on 16 vCPUs (AMD EPYC).", "Our DFT code, r²SCAN DFPT Γ-point phonons, permittivity and Born charges with their ground state (48 atoms, 25 k-points, further k-points of its own for the field's response): 9.5 min on 16 vCPUs (AMD EPYC).", "pydefect, finite-size charge corrections, 17 runs: 3 to 4 s each on 4 vCPUs (AMD EPYC), summing to 57 s.", "Its runs, timed or not, include those on the perfect crystal, and any on an element, but not those behind its hull of competing phases."]}}